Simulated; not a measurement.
{"formula": "AlSnSbO6", "space_group": "P-31c", "property": "point defect", "of": {"defect": "Si on Al's site"}, "method": {"name": "r²SCAN supercell at one k-point, searched from several starting structures in PBEsol, corrected for its size, and set against HSE06's band edges", "program": "VASP 6.6.1, with our DFT code for the band edges and the permittivity, and pydefect 0.10.1 for the correction"}, "notes": ["Charges from +1 to −1 were calculated, in a supercell of 72 atoms whose images lie 10.0 Å apart. There, at one mean-value k-point, away from Γ, VASP relaxed nine defect structures with PBEsol, and then, with r²SCAN, the best at each charge that the defect held. A relaxation stops, often at its first step in the second functional, once it is predicted to gain under 4 meV more in the first or 8 meV in the second, and that gain is counted. One that runs out of steps may have up to 50 meV left. The size correction (after Kumagai and Oba) uses a static permittivity of 10.7 to 12.3 by axis.", "The remaining notes are on the crystal's structure and ground state.", "The gap in r²SCAN is typically 20 to 30% too narrow, by our tests."], "caution": "Some of these results are doubtful; see the notes after them.", "structure": {"cell": {"a": 4.997, "c": 8.867}, "sites": [["Al", "2c", "1/3", "2/3", 0.25], ["Sn", "2b", 0, 0, 0], ["Sb", "2d", "2/3", "1/3", 0.25], ["O", "12i", 0.0113, 0.3521, 0.1323]], "relaxed_in": "r²SCAN", "starting_structure": "a calculated one from the Alexandria database"}, "values": {"host_band_gap_eV": 3.56, "stable_charges": [1, 0], "further_charges_may_be_stable": true, "transition_levels": [{"charges": "+1/0", "above_valence_band_eV": 3.53, "below_conduction_band_eV": 0.03, "kind": "shallow donor"}], "formation_energy_with_fermi_level_at_valence_band_top_eV": {"+1": -1.98, "0": 1.56}, "formation_energy_with_fermi_level_in_mid_gap_eV": -0.2, "growth_for_these_energies": {"favours_the_defect": "most", "chemical_potentials_from_elements_at_0_K_eV": {"Si": -5.14, "Al": -5.46}, "in_equilibrium_with": ["the phases into which the crystal would decompose, in its place", "solid AlSbO₄ from OQMD", "solid SbO₂ from the Materials Project", "solid SiO₂ from the Materials Project"]}}, "ground_state": {"method": "r²SCAN", "program": "our DFT code", "energy_above_hull_meV_per_atom": 42, "magnetic_order": "none"}, "notes_on_the_results": {"notes": ["Aligned by the mean electrostatic potential, HSE06's valence-band top lies 0.89 eV below r²SCAN's, and its conduction-band bottom 0.17 eV above r²SCAN's, whose gap is 2.49 eV with the supercell's settings. These values leave out spin–orbit coupling, which hardly changes the ground state's gap. Unless it is said below, a deep level stays put while those edges move, so its depth changes by that edge's shift.", "The level (+1/0) is shallow: no deeper state of its electron was found by a search that began in PBEsol, and a hydrogen-like model with a calculated band mass of 0.27 free-electron masses binds it by roughly 0.03 eV.", "At a charge of +1, it has 6 O at 1.81 Å, where Al had 6 O at 1.90 Å.", "These energies put the crystal 42 meV per atom above its competing phases of other formulas, so it is taken as level with them, which narrows the chemical potentials' range or fixes them.", "At a charge of −1 the extra electrons spread widely from each of the search's usual starting structures that settled in PBEsol, whose conduction band lies too low. So three distorted starting structures were relaxed again at a k-point where that band lies 1.01 eV higher. None gave a settled structure with those electrons localised in the gap. A DX centre isn't ruled out.", "O₂ is taken as no richer than at 1000 K and 1 bar, and all else is at 0 K. With the Fermi level less than 1.98 eV above the valence-band top its energy is below zero, so it would form until it had pushed the Fermi level back.", "Only the nearest neighbours are listed, so longer bonds may be left out. HSE06 often makes so wide a gap too narrow, by a few tenths of an eV or, in the widest, by over 2 eV, so levels may lie further from one edge or both than is given, and one just inside the true gap may be missed. The edges' error also passes into the formation energies of charged states, and of those with a shallow or localised carrier."], "on_the_method": {"known_error": "Twenty donors' levels were 0.15 eV from measured ones on average, but the seven deeper than 0.1 eV were 0.4 off and the worst 1.4; formation energies were 0.5 eV off for Schottky and Frenkel pairs, nearly all in halides, and a like calculation of neutral oxygen vacancies was 0.8 eV off."}}, "run_times": {"this_property": ["Our DFT code, r²SCAN single point (18 atoms, 75 k-points): 11 s on 4 vCPUs (Intel Xeon).", "Our DFT code, HSE06 single point with band energies (18 atoms, 75 k-points, bands at 1 k-point): 76 s on 16 vCPUs (Intel Xeon).", "Our DFT code, r²SCAN single point with band energies (18 atoms, 144 k-points, bands at 4 k-points): 13 s on 4 vCPUs (Intel Xeon).", "Our DFT code, r²SCAN DFPT Γ-point phonons, permittivity and Born charges with their ground state (18 atoms, 75 k-points, further k-points of its own for the field's response): 55 s on 16 vCPUs (Intel Xeon).", "pydefect, finite-size charge corrections, 9 runs: 2 s each on 4 vCPUs (Intel Xeon), summing to 18 s.", "Its runs, timed or not, include those on the perfect crystal, and any on an element, but not those behind its hull of competing phases."]}}